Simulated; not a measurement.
{"material": "amorphous Ge₅₀Se₅₀", "family": "selector and phase-change alloys", "design": {"base": "Ge", "second": "Se", "second_percent": 50, "third": null, "third_percent": 0, "fourth": null, "fourth_percent": 0}, "nominal_atomic_percent": {"Ge": 50.0, "Se": 50.0}, "method": "One cell of this glass, which learned potentials quenched from the melt and DFT then relaxed. One cell's values scatter about the glass's. The melts were cooled under a load, which was chosen to bring six trial glasses near their measured densities. So fast a quench leaves more disorder than a real glass has, and the composition may really crystallise or unmix. VASP then calculated the cells in r²SCAN+rVV10 at one k-point, without spin. A learned potential proposes how the ions follow a strain or a field, and directions in which it slides are pinned. That can leave one cell's modulus a fifth too high. The moduli are Voigt's averages, an upper bound. Neighbours are counted within 0.4 Å of the sum of their covalent radii but not across four-membered rings, and their means are over the atoms. The mean bond length averages each kind of bond's median. The formation energy is from the elements' crystals and molecules, with no correction. The electrons' responses are plain r²SCAN's. The spectrum is of independent electrons on a finer mesh, with the empty bands raised by HSE06's shift. Tauc's line is fitted where α is 100,000 to 400,000 per cm. The index is at 1550 nm, from that spectrum alone. The index leaves out the defects' absorption, below the Tauc gap or under 0.25 eV in r²SCAN. A nearly gapless cell's index can be a fifth from the others'.", "check_against_measurements": {"summary": "Against measurements on chalcogenide films and glasses, this method's mean error, and its root-mean-square error in a change, were: density 3% low and 4% (32 cases, and 1 with no value); Young's modulus 14% low and 20% (32 cases); index 7% high and 11% (18 cases); dielectric constant κ 4% high and 24% (8 cases, and 2 with no value); Tauc gap 22% low and 29% (27 cases). Over amorphous materials of all sorts, they were 1% high and 2% for 50 bond lengths, and 1% high and 13% for 53 coordination numbers. Between like materials the Tauc gap did no better than predicting no change. There were too few cases to judge dielectric constant κ. No formation energy or thermal conductivity was compared.", "properties": {"density": {"bar": "met", "least_change_taken_as_resolved": "10%"}, "Young's modulus": {"bar": "missed, with an error in a change of 20%, against a bar of 13% and 44% for predicting no change", "least_change_taken_as_resolved": "22%"}, "refractive index": {"bar": "missed, with an error in a change of 11%, against a bar of 3.5% and 22% for predicting no change", "least_change_taken_as_resolved": "13%"}, "mean bond length": {"bar": "missed, with an error in a change of 2.7% among films, against a bar of 2% and 22% for predicting no change", "least_change_taken_as_resolved": "4%"}, "mean coordination number": {"bar": "missed, with an error in a change of 13% (15% among films), against a bar of 10% and 69% for predicting no change", "least_change_taken_as_resolved": "17%"}}, "failed": {"Tauc gap, between like materials": "an error in a change of 29%, against a bar of 9% and 24% for predicting no change"}}, "atoms_in_the_cell": {"Ge": 50, "Se": 50}, "density_g_per_cm3": 4.733, "youngs_modulus_gpa": 28.138, "mean_coordination": 3.0, "mean_bond_length_angstrom": 2.463, "formation_energy_ev_per_atom": -0.116, "bulk_modulus_gpa": 20.339, "shear_modulus_gpa": 11.083, "failures": [], "structure_from_the_learned_potential": {"cubic_cell_side_angstrom": 13.926, "positions_angstrom": {"Ge": [[12.597, 7.956, 3.532], [5.832, 6.222, 6.424], [6.136, 8.405, 9.308], [1.315, 10.53, 12.271], [10.151, 1.401, 7.279], [12.119, 7.764, 13.369], [6.69, 3.085, 12.01], [10.435, 11.959, 9.459], [1.788, 4.839, 8.875], [2.158, 7.558, 2.116], [8.973, 3.603, 11.175], [3.629, 12.231, 5.645], [1.586, 13.763, 13.165], [11.773, 0.94, 3.917], [1.781, 3.165, 11.954], [11.989, 3.547, 9.723], [8.065, 9.576, 1.266], [8.617, 5.689, 9.772], [0.741, 0.708, 9.029], [6.353, 9.829, 12.129], [10.449, 9.312, 0.557], [1.545, 9.803, 3.531], [0.843, 2.262, 1.98], [11.707, 13.889, 1.63], [8.976, 8.924, 7.05], [6.733, 11.597, 8.258], [1.492, 0.2, 3.258], [13.16, 11.973, 1.208], [9.926, 2.593, 0.584], [4.041, 4.06, 3.561], [9.713, 5.171, 7.591], [12.13, 4.842, 6.498], [13.889, 6.288, 2.267], [7.503, 11.961, 0.828], [0.396, 11.086, 7.831], [4.11, 5.045, 0.155], [12.044, 10.036, 2.217], [13.848, 4.065, 3.385], [6.324, 2.549, 0.517], [9.651, 13.121, 0.291], [9.423, 9.058, 4.531], [11.863, 9.327, 9.582], [3.436, 1.886, 10.614], [13.38, 7.995, 5.947], [7.428, 11.9, 4.222], [9.085, 7.226, 11.733], [1.457, 11.917, 2.13], [1.782, 6.547, 5.468], [7.907, 3.694, 4.912], [2.581, 3.079, 0.413]], "Se": [[13.476, 12.313, 12.712], [2.558, 12.173, 7.802], [11.612, 7.217, 11.064], [5.96, 12.672, 2.446], [12.638, 5.609, 0.342], [8.078, 9.36, 10.418], [3.436, 0.446, 4.571], [12.987, 1.703, 0.474], [5.457, 3.779, 5.65], [4.19, 1.334, 0.577], [8.391, 3.031, 7.355], [13.751, 0.175, 5.004], [7.208, 9.183, 3.493], [1.234, 4.125, 5.387], [9.126, 11.419, 7.318], [6.369, 12.113, 12.64], [9.185, 4.723, 13.335], [12.332, 2.46, 7.416], [3.191, 7.169, 13.904], [3.792, 6.565, 3.796], [2.966, 6.497, 7.645], [11.304, 8.051, 7.476], [7.929, 1.729, 1.97], [13.693, 2.084, 11.011], [11.572, 3.351, 3.804], [13.762, 10.402, 5.619], [3.726, 10.152, 4.535], [10.473, 11.095, 3.699], [1.743, 5.408, 11.189], [6.265, 6.011, 9.043], [9.496, 0.93, 12.615], [5.872, 9.435, 7.238], [10.301, 11.124, 12.883], [4.477, 9.133, 10.843], [2.44, 13.572, 10.732], [0.268, 8.883, 13.848], [5.928, 12.818, 6.167], [5.063, 4.864, 11.913], [2.865, 11.716, 0.206], [13.364, 5.422, 8.679], [2.77, 2.683, 8.387], [8.322, 6.112, 5.804], [9.764, 0.472, 9.373], [5.708, 1.368, 10.593], [12.685, 12.723, 8.437], [5.899, 4.687, 1.718], [0.407, 9.252, 9.333], [10.345, 7.198, 3.304], [9.899, 0.246, 5.22], [6.529, 8.306, 13.907]]}}, "structure_relaxed_by_dft": {"cubic_cell_side_angstrom": 13.855, "positions_angstrom": {"Ge": [[12.575, 7.939, 3.515], [5.793, 6.231, 6.349], [6.029, 8.353, 9.23], [1.285, 10.545, 12.131], [10.092, 1.393, 7.264], [12.105, 7.679, 13.258], [6.718, 3.0, 11.925], [10.38, 11.872, 9.512], [1.804, 4.867, 8.784], [2.267, 7.536, 2.092], [9.033, 3.487, 11.119], [3.568, 12.095, 5.61], [1.541, 13.715, 13.084], [11.722, 0.958, 3.917], [1.782, 3.215, 11.862], [11.917, 3.61, 9.646], [8.0, 9.513, 1.233], [8.536, 5.649, 9.816], [0.715, 0.745, 8.985], [6.24, 9.813, 12.048], [10.34, 9.148, 0.476], [1.464, 9.683, 3.482], [0.864, 2.261, 1.968], [11.661, 13.783, 1.679], [8.846, 8.87, 7.051], [6.679, 11.544, 8.244], [1.483, 0.18, 3.184], [13.103, 11.861, 1.229], [9.874, 2.617, 0.684], [3.976, 4.038, 3.581], [9.71, 5.236, 7.625], [12.029, 4.857, 6.418], [0.05, 6.297, 2.242], [7.45, 11.903, 0.805], [0.423, 11.015, 7.893], [4.126, 5.014, 0.136], [11.914, 9.926, 2.172], [13.847, 4.083, 3.372], [6.321, 2.492, 0.501], [9.618, 13.052, 0.331], [9.381, 8.961, 4.541], [11.713, 9.22, 9.519], [3.428, 1.91, 10.533], [13.365, 7.963, 5.95], [7.362, 11.83, 4.174], [8.979, 7.229, 11.798], [1.512, 11.805, 2.101], [1.869, 6.689, 5.395], [7.874, 3.694, 4.897], [2.579, 3.091, 0.395]], "Se": [[13.339, 12.268, 12.657], [2.631, 12.054, 7.829], [11.444, 7.098, 10.989], [5.846, 12.551, 2.413], [12.652, 5.548, 0.33], [7.989, 9.265, 10.372], [3.42, 0.396, 4.535], [12.908, 1.679, 0.494], [5.418, 3.745, 5.657], [4.166, 1.31, 0.521], [8.364, 3.051, 7.361], [13.708, 0.204, 4.98], [7.181, 9.1, 3.481], [1.34, 4.24, 5.351], [9.104, 11.368, 7.32], [6.362, 12.112, 12.514], [9.14, 4.719, 13.278], [12.257, 2.466, 7.364], [3.127, 7.092, 13.749], [3.924, 6.549, 3.711], [2.958, 6.6, 7.624], [11.182, 7.963, 7.402], [7.877, 1.665, 2.025], [13.58, 2.125, 10.988], [11.541, 3.37, 3.804], [13.694, 10.392, 5.686], [3.667, 10.0, 4.516], [10.443, 11.017, 3.726], [1.793, 5.45, 11.09], [6.231, 5.942, 8.96], [9.552, 0.934, 12.593], [5.773, 9.415, 7.164], [10.207, 11.037, 12.796], [4.355, 9.181, 10.723], [2.4, 13.523, 10.653], [0.286, 8.878, 13.74], [5.867, 12.727, 6.119], [5.097, 4.787, 11.843], [2.854, 11.657, 0.111], [13.309, 5.435, 8.602], [2.751, 2.688, 8.295], [8.272, 6.107, 5.787], [9.654, 0.456, 9.349], [5.684, 1.313, 10.485], [12.656, 12.67, 8.524], [5.899, 4.604, 1.699], [0.362, 9.143, 9.371], [10.328, 7.09, 3.329], [9.833, 0.265, 5.194], [6.423, 8.27, 13.815]]}}, "run_times": ["melt and quench on a learned NEP in LAMMPS, and an anneal on PET-MAD-S 1.6, 6 runs (100 atoms): 1,397 to 1,467 s each on 4 vCPUs (AMD EPYC).", "r²SCAN+rVV10 relaxation in VASP, 6 runs (100 atoms): 383 to 1,181 s each on 16 vCPUs (AMD EPYC, Intel Xeon).", "r²SCAN response to a field in VASP, 4 runs (100 atoms): 1,326 to 2,323 s each on 16 vCPUs (AMD EPYC, Intel Xeon).", "r²SCAN+rVV10 force constants in VASP, 4 runs (100 atoms): 348 to 622 s each on 16 vCPUs (AMD EPYC, Intel Xeon).", "r²SCAN+rVV10 elastic constants in VASP, 6 runs (100 atoms): 581 to 1,309 s each on 16 vCPUs (Intel Xeon).", "HSE06 levels in VASP, 4 runs (100 atoms): 147 to 205 s each on 16 vCPUs (AMD EPYC, Intel Xeon).", "r²SCAN optical spectrum in VASP, 4 runs (100 atoms): 354 to 462 s each on 16 vCPUs (AMD EPYC, Intel Xeon)."]}